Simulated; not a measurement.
{"formula": "AuPa(PO4)2", "space_group": "C2/m", "property": "effective masses", "method": {"name": "r²SCAN without spin–orbit coupling or phonons, as the bare bands' conductivity masses, averaged over each edge's carriers at 300 K", "program": "The DFT code and BoltzTraP2 26.3.1"}, "notes": ["A carrier's mass is the harmonic mean over directions.", "The distance to the next band is the least at one k-point, among the states within 0.1 eV of the edge.", "A density-of-states mass gives the effective density of states at 300 K, and can lie under the conductivity mass where a band isn't parabolic.", "Values are capped at 50 mₑ. A heavier mass is only rough, and the interpolation's noise can make it far too light.", "In reality an actinide's 5f bands are much changed by spin–orbit coupling and by correlation, which are left out, so the figures for any edge that is made of them are only a rough guide.", "Coordinates of k are in the reciprocal axes of the conventional cell.", "The remaining notes are on the crystal's structure and ground state.", "Few compounds of Pa have been made, so a missing competing phase is likelier than usual.", "Where empty 5f levels set the gap, that in r²SCAN can be far narrower than a hybrid functional's, and we haven't tested it against measurement.", "With spin–orbit coupling a gap in r²SCAN is usually too narrow, so it needn't be nearer the real one than the gap without."], "caution": "Some of these results are doubtful; see the notes after them.", "values": {"electron_mass_mₑ": "over 50", "electron_masses_by_direction_mₑ": {"along c": 50, "along b": "over 50", "normal to the bc plane": "over 50"}, "electron_density_of_states_mass_mₑ": 27, "effective_density_of_conduction_states_at_300_K_per_cm3": 3.4e+21, "conduction_bottom_at": "Γ", "distance_to_the_next_conduction_band_eV": 0.3, "hole_mass_mₑ": 27, "hole_masses_by_direction_mₑ": {"along b": 11, "at 19° from [101]": 50, "at 11° from [10−1]": "over 50"}, "hole_density_of_states_mass_mₑ": 20, "effective_density_of_valence_states_at_300_K_per_cm3": 2.3e+21, "valence_top_at": "zone-boundary point k = (1, 0, 0)", "distance_to_the_next_valence_band_eV": 0.01}, "structure": {"cell": {"a": 9.501, "b": 5.637, "c": 8.388, "beta": 105.58}, "sites": [["Au", "2a", 0, 0, 0], ["Pa", "2c", 0, 0, 0.5], ["P", "4i", 0.2925, 0, 0.2849], ["O", "4i", 0.1843, 0, 0.3948], ["O", "4i", 0.2168, 0, 0.1031], ["O", "8j", 0.1082, 0.2793, 0.666]], "relaxed_in": "r²SCAN", "starting_structure": "a calculated one from the Alexandria database"}, "ground_state": {"method": "r²SCAN", "program": "dft", "energy_above_hull_meV_per_atom": 17, "magnetic_order": "none"}, "notes_on_the_results": {"notes": ["Electrons, whose edge lies at Γ: 49.7 mₑ along c, 230 along b and 380 normal to the bc plane, with a harmonic mean of 110. Their density-of-states mass, with all bands and valleys, is 26.5 mₑ. At the edge's own wavevector, the next band lies 0.42 eV higher. Among the states within 0.1 eV of the edge, that vertical distance falls to about 0.30 eV.", "Holes, whose edge lies at the zone-boundary point k = (1, 0, 0): 11.4 mₑ along b, 49.8 at 19° from [101] and 270 at 11° from [10−1], with a harmonic mean of 26.9. Their density-of-states mass, with all bands and valleys, is 20.1 mₑ. At the edge's own wavevector, the next band lies 0.24 eV lower. Among the states within 0.1 eV of the edge, that vertical distance falls to about 0.01 eV.", "HSE06 puts the valence top at zone-boundary point k = (0.5, 0.5, −0.5), so the holes' masses may differ from these.", "With spin–orbit coupling the conduction bottom is at the zone-boundary point k = (1, 0, 0), so the electrons' masses may differ from these."], "on_the_method": {"known_error": "We have no test on bands as narrow as its electrons' and holes', whose masses depend strongly on the functional, and whose real carriers often hop as small polarons."}}, "run_times": {"this_property": ["r²SCAN single point with band energies, 2 runs (12 atoms, 48 k-points): 8 s (bands at 1 k-point) and 16 s (bands at 73 k-points) on 4 vCPUs (AMD EPYC).", "r²SCAN single point with band energies, 3 runs (12 atoms, 48 k-points): from 7 s (bands at 104 k-points) to 40 s (bands at 320 k-points) on 16 vCPUs, summing to 58 s.", "BoltzTraP2, band interpolation and Boltzmann transport (12 atoms, 6 bands, 137 irreducible k-points): 4 s on 4 vCPUs (Intel Xeon).", "Together these used 17 vCPU-minutes."]}}